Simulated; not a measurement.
{"property": "how strain changes a hop's barrier", "host": "In0.5Ga0.5As ordered in (001) planes", "formula": "InGaAs2", "defect": "an interstitial H", "symbol": "H_i", "method": "Plane-wave PAW DFT, in a supercell of 256 sites with one k-point away from Γ, Gaussian smearing of 0.01 eV and no symmetry, at 0 K and without vibrations, dispersion or spin–orbit coupling. The starts are the lowest form and the highest saddle of the lowest path for long-range travel that a search with elastic bands had found in r²SCAN, without strain and with an older build. r²SCAN relaxed the atoms to 0.005 eV/Å without strain, and to 0.01 at each strain of the series. The saddle, to twice those forces, came from a minimum-mode search that tested its curvature and order once but not its ends, and was mostly followed by relaxations across that mode and our own Newton steps along it. HSE06 and PBEsol each moved the atoms again, without strain. Each method has its own lattice and elastic constants, and its cutoff's middle is 570 eV in r²SCAN, 510 eV in HSE06 and 510 eV in PBEsol. Each relaxed cell was searched for lower electronic states. A strained one starts from the unstrained structure and magnetic order, so another form may come lower under strain. Dipoles come from the stress less the perfect supercell's, averaged over the defect's own symmetry. Charged formation energies have Kumagai and Oba's correction, with r²SCAN's static permittivity and its slope in the strain. Their dipoles take the band edge's own slope, in place of the program's estimated offset. A barrier is a plain difference of energies.", "known_error": "This kind missed its check against measurements. The main methods missed five measured migration volumes, all small, by 93% of their mean size on average. Only one was in a host with a gap, germanium, where r²SCAN has the right sign but over twice the size. No saddle's anisotropy was checked. A migration volume can depend on the supercell's size, mostly in oxides and Ge. In r²SCAN a larger supercell changed 13 of 77 migration volumes by over 10% and 0.5 Å³, with a median of 19% among those. Ten of them were among the 32 in oxides, and two among the five in Ge.", "definitions": "Strain and stress are positive in tension. The conventional cell's a lies along x and its b in the plane of x and y, and tensors are listed as xx, yy, zz, yz, xz and xy. The elastic dipole is minus the formation energy's slope in the strain, with the atoms' chemical potentials fixed. The relaxation volume is that energy's slope in the pressure, where 1 Å³ is 6.24 meV/GPa. It's the crystal's change of volume at a fixed number of sites. An atom's listed neighbours are only its nearest, and may leave out bonds that are over about a tenth longer. This ordered cell's [1 0 0] is zinc blende's [1 1 0]. A charged defect's values depend on where its electrons go, and have the Fermi level tied to the valence band's top unless they name the conduction band. Where a strain splits either edge, dipoles and slopes take its mean. The barrier is the saddle's energy over the lowest form's, which needn't lie beside it, and leaves out the defect's formation. The migration dipole is the saddle's less the mean over the lowest form's orientations, and a positive migration volume means that pressure raises the barrier. Under biaxial strain the crystal is a film on the named plane with a free face, and under uniaxial stress a bar along the named direction with free sides, both by linear elasticity. Slopes are for the printed orientation under each equivalent plane or direction. The series takes at each sign the one that lowers the energy most, as if the defect could turn, and does so for the form and the saddle separately, so it gives the easiest copy of this hop, which needn't be enough for long-range travel. The barrier's slopes hold only while a strain splits the lowest form's orientations by less than kT.", "notes": ["In r²SCAN's lowest form at the charge +1, the H that has 1 As at 1.54 Å also has 1 Ga at 1.97 Å, at the bond's other end.", "Another form lay within 0.15 eV of the lowest, and could fall below it under strain.", "Another path's top lay within 0.15 eV of this saddle, and could come lower under strain.", "This charge needn't be the stable one at a given Fermi level.", "Without strain, one such path runs only along one line, or any equivalent one, and the search found none as low that spreads further."], "host_crystal": {"space_group": "P-4m2", "a_b_c_Å": {"r²SCAN": [4.153, 4.153, 5.922], "HSE06": [4.16, 4.16, 5.926], "PBEsol": [4.144, 4.144, 5.903]}, "volume_per_atom_Å3": {"r²SCAN": 25.54, "HSE06": 25.64, "PBEsol": 25.35}, "bulk_modulus_GPa": {"r²SCAN": 64, "HSE06": 64, "PBEsol": 61}, "elastic_constants_in_r²SCAN_GPa": {"C11": 118, "C12": 25, "C13": 48, "C33": 99, "C44": 46, "C66": 24}, "band_gap_eV": {"r²SCAN": 0.3, "HSE06": 0.61}, "gap_under_pressure_meV_per_GPa": {"r²SCAN": 96.0, "HSE06": 103.5}}, "lowest_form": {"charge": 1, "net_spin_μB": 0, "structure_in_r²SCAN": {"point_group_within_0.04_Å": "m", "in_words": "One H lies between the sites, with 1 As at 1.54 Å. The host's other largest moves are Ga by 0.55 Å and As by 0.46 Å.", "nearest_atoms_Å": ["H 0.00 0.00 0.00", "As -1.21 0.00 -0.95", "Ga 1.73 0.00 0.94"]}, "Bader_charges_and_volumes_in_r²SCAN": "H -0.30 e and 7.9 Å³; the perfect host's As -0.80 e and 30.9 Å³; the perfect host's Ga +0.78 e and 17.3 Å³; the perfect host's In +0.83 e and 22.9 Å³", "elastic_dipole_eV": {"r²SCAN": [9.0, 5.1, 3.5, 0.0, 1.3, 0.0], "HSE06": [9.3, 5.1, 3.5, 0.0, 1.4, 0.0]}, "relaxation_volume_Å3": {"r²SCAN": 14.8, "HSE06": 15.1}, "relaxation_volume_with_the_Fermi_level_at_the_conduction_band_Å3": {"r²SCAN": 30.2, "HSE06": 31.7}}, "saddle": {"charge": 1, "net_spin_μB": 0, "structure_in_r²SCAN": {"point_group_within_0.04_Å": "mm2", "in_words": "One H lies between the sites, with 2 As at 1.92 Å and 1 In at 2.06 Å. The host's other largest moves are In by 0.40 Å.", "nearest_atoms_Å": ["H 0.00 0.00 0.00", "As 0.00 -1.92 -0.03", "As 0.00 1.92 -0.03", "In 0.00 0.00 -2.06"]}, "Bader_charges_and_volumes_in_r²SCAN": "H -0.08 e and 5.6 Å³", "elastic_dipole_eV": {"r²SCAN": [5.8, -1.0, 2.6, 0.0, 0.0, 0.0], "HSE06": [5.8, -1.0, 2.6, 0.0, 0.0, 0.0]}, "relaxation_volume_Å3": {"r²SCAN": 6.2, "HSE06": 6.1}, "relaxation_volume_with_the_Fermi_level_at_the_conduction_band_Å3": {"r²SCAN": 21.6, "HSE06": 22.7}}, "hop": {"largest_moves_between_its_ends": "H by (0.0, 1.8, 0.0) Å and In by (0.0, -0.9, 0.0) Å", "barrier_eV": {"r²SCAN": 0.65, "HSE06": 0.73, "PBEsol": 0.47}, "migration_dipole_eV": {"r²SCAN": [-1.2, -8.0, -0.9, 0.0, 0.0, 0.0], "HSE06": [-1.4, -8.2, -0.9, 0.0, 0.0, 0.0], "PBEsol": [-1.2, -7.4, -1.0, 0.0, 0.0, 0.0]}, "migration_volume_Å3": {"r²SCAN": -8.6, "HSE06": -9.0, "PBEsol": -8.5}, "slopes_of_the_barrier": {"meV_per_%_of_biaxial_strain": {"(0 0 1)": {"r²SCAN": 83, "HSE06": 88, "PBEsol": 77}}, "meV_per_%_of_strain_under_uniaxial_stress": {"[1 0 0]": {"r²SCAN": 6, "HSE06": 8, "PBEsol": 2}, "[0 1 0]": {"r²SCAN": 75, "HSE06": 78, "PBEsol": 69}}}, "classical_rates_with_an_assumed_prefactor_of_1e13_per_s": {"at_400_°C": {"log10_of_hops_per_s": {"r²SCAN": 8.1, "HSE06": 7.6, "PBEsol": 9.5}, "factor_at_1_GPa_of_pressure": {"r²SCAN": 2.5, "HSE06": 2.6, "PBEsol": 2.5}, "range_of_the_methods_in_decades": 1.9}}}, "agreement_of_the_methods": "Each of the defect's volumes and slopes has 2 to 3 methods. Of the 8 that aren't close to zero, they agree on every sign, and their range is a median 5% of the largest size.", "series_in_r²SCAN": {"hydrostatic_pressure": {"volume_change_%": [-1.5, 0.0, 1.5], "pressure_GPa": [1.0, 0.0, -0.92], "lowest_form": {"mean_distance_from_H_to_its_1_nearest_As_Å": [1.538, 1.54, 1.541]}, "saddle": {"mean_distance_from_H_to_its_2_nearest_As_Å": [1.913, 1.921, 1.93]}, "barrier_eV": [0.602, 0.654, 0.705]}, "biaxial_strain_on_(0 0 1)": {"strain_%": [-2.0, -1.0, 0.0, 1.0, 2.0], "stress_GPa": [-2.09, -1.01, 0.0, 0.94, 1.8], "volume_change_per_unit_strain": 1.04, "lowest_form": {"mean_distance_from_H_to_its_1_nearest_As_Å": [1.539, 1.54, 1.54, 1.54, 1.539]}, "saddle": {"mean_distance_from_H_to_its_2_nearest_As_Å": [1.891, 1.906, 1.921, 1.937, 1.952]}, "barrier_eV": [0.493, 0.572, 0.654, 0.738, 0.823]}, "uniaxial_stress_along_[1 0 0]_unless_another_is_named": {"strain_%": [-1.0, 0.0, 1.0], "stress_GPa": [-0.98, 0.0, 0.93], "volume_change_per_unit_strain": 0.51, "lowest_form": {"direction": ["[0 1 0]", null, "[1 0 0]"], "mean_distance_from_H_to_its_1_nearest_As_Å": [1.54, 1.54, 1.54]}, "saddle": {"direction": ["[0 1 0]", null, "[1 0 0]"], "mean_distance_from_H_to_its_2_nearest_As_Å": [1.906, 1.921, 1.922]}, "barrier_eV": [0.598, 0.654, 0.682]}}, "run_times": ["r²SCAN relaxation and search for lower states of the perfect supercell, in the DFT code (256 atoms): 407 s on 32 vCPUs (AMD EPYC).", "r²SCAN relaxation and search for lower states, in the DFT code (257 atoms): 439 s on 32 vCPUs (AMD EPYC).", "r²SCAN relaxations and searches for lower states under strain of the perfect supercell, in the DFT code, 4 runs (256 atoms): 716 to 1,276 s each on 32 vCPUs (AMD EPYC).", "r²SCAN relaxations and searches for lower states under strain, in the DFT code (257 atoms): 3,441 s on 32 vCPUs (AMD EPYC).", "r²SCAN saddle search and search for lower states, in the DFT code (257 atoms): 1,991 s on 32 vCPUs (AMD EPYC).", "r²SCAN saddle searches and searches for lower states under strain, in the DFT code (257 atoms): 3,186 s on 32 vCPUs (AMD EPYC).", "HSE06 relaxation and search for lower states of the perfect supercell, in the DFT code (256 atoms): 148 s on one H200.", "HSE06 relaxation and search for lower states, in the DFT code (257 atoms): 167 s on one H200.", "HSE06 saddle search and search for lower states, in the DFT code (257 atoms): 155 s on one H200.", "PBEsol relaxation and search for lower states of the perfect supercell, in the DFT code (256 atoms): 284 s on 32 vCPUs (AMD EPYC).", "PBEsol relaxation and search for lower states, in the DFT code (257 atoms): 272 s on 32 vCPUs (AMD EPYC).", "PBEsol saddle search and search for lower states, in the DFT code (257 atoms): 288 s on 32 vCPUs (AMD EPYC)."]}